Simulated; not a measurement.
{"formula": "Ba6Ir2Au", "space_group": "P-31m", "property": "electric field gradients and quadrupole couplings", "method": {"name": "r²SCAN", "program": "dft", "known_error": "These runs use's own PAW data, which differ from the ground state's."}, "notes": ["The gradients are for atoms at rest. Vzz is the tensor's principal value of largest size. A coupling is the size of eQVzz/h, for the isotope's tabulated quadrupole moment Q (Stone, IAEA, INDC(NDS)-0833, 2021).", "Spin–orbit coupling is left out, which can move the gradients at and beside Ir and Au. In our tests it moved some heavy elements' by next to nothing, and Bi's in Bi₂Se₃ by over half."], "caution": "Some of these results are doubtful; see the notes after them.", "values": {"sites": {"Ba": {"Vzz_1e21_V_per_m2": 5.86, "asymmetry": 0.87, "isotope": "137Ba", "quadrupole_coupling_size_MHz": 33.4, "highest_NQR_line_MHz": 18.7}, "Ir": {"Vzz_1e21_V_per_m2": -4.42, "asymmetry": 0.0, "isotope": "191Ir", "quadrupole_coupling_size_MHz": 87.1, "highest_NQR_line_MHz": 43.6}, "Au": {"Vzz_1e21_V_per_m2": -5.57, "asymmetry": 0.0, "Vzz_axis": "along c", "isotope": "197Au", "quadrupole_coupling_size_MHz": 73.7, "highest_NQR_line_MHz": 36.9}}}, "structure": {"cell": {"a": 7.774, "c": 7.521}, "sites": [["Ba", "6k", 0.3486, 0, 0.2251], ["Ir", "2c", "1/3", "2/3", 0], ["Au", "1b", 0, 0, 0.5]], "relaxed_in": "r²SCAN", "starting_structure": "a calculated one from the Alexandria database"}, "ground_state": {"method": "r²SCAN", "program": "dft", "energy_above_hull_meV_per_atom": null, "magnetic_order": "none"}, "notes_on_the_results": {"notes": ["By Löwdin's projections in the DFT code, Au's d orbitals hold 9.76 electrons, and dxy + dx²−y² − (dxz + dyz)/2 − dz² is +0.01, with z along the axis of Vzz. These counts move charge from anions to cations, so they compare only between sites with like neighbours, and to about 0.03 electron. A positive imbalance makes Vzz more positive, but uneven p orbitals, which aren't counted, often outweigh it.", "The gradient at Au is less sure than the known error says. Those of linear gold(I) were 11 to 38% too small, and those of square-planar gold(III) up to 1.9 mm/s off, most of all where the measured one is near zero.", "The gradient at Ir is less sure than the known error says.", "At Ba and Ir, a coarser mesh of k-points may change the gradient by up to a quarter, or by 0.04 × 10²¹ V/m² where it is small.", "Where the asymmetry is near 1, Vzz's sign and axis say little.", "The remaining notes are on the crystal's structure and ground state.", "We don't give the energy above the hull, which is in doubt."]}, "run_times": {"this_property": ["r²SCAN single point with electric field gradients (9 atoms, 1,200 k-points): 3.3 min on 4 vCPUs (Intel Xeon).", "r²SCAN single point with electric field gradients on a coarser k-mesh as a check (9 atoms, 576 k-points): 64 s on 4 vCPUs (Intel Xeon).", "r²SCAN single point (9 atoms, 7×7×7 k-mesh): 42 s on 4 vCPUs (AMD EPYC).", "Together these used 20 vCPU-minutes."]}}